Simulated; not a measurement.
{"formula": "YbRh2", "space_group": "Fd-3m", "property": "electric field gradients and quadrupole couplings", "method": {"name": "r²SCAN", "program": "dft", "known_error": "In our tests on 74 crystals, none a known magnet or with a U, 83 quadrupole couplings lay typically 10% from the measured ones, but small ones can be far off, and in four salts with nearly degenerate d orbitals Fe's Mössbauer splittings were mostly 1.6 to 3 times too large."}, "notes": ["The gradients are for atoms at rest. Vzz is the tensor's principal value of largest size.", "Spin–orbit coupling is left out, which can move the gradients at and beside Yb. In our tests it moved some heavy elements' by next to nothing, and Bi's in Bi₂Se₃ by over half.", "The remaining notes are on the crystal's structure and ground state.", "r²SCAN binds trivalent Yb too weakly, by about 0.6 eV for each Yb atom beyond its usual error, and divalent YbCl₂ by 0.4, in our tests against measurement. It also puts Yb's filled 4f levels too high, which narrows the gap of a compound of divalent Yb or closes it.", "r²SCAN can give a metal moments that are too large, or that the real one lacks, and can choose the wrong order."], "caution": "Some of these results are doubtful; see the notes after them.", "structure": {"origin_choice": 2, "cell": {"a": 7.462}, "sites": [["Yb", "8a", 0.125, 0.125, 0.125], ["Rh", "16d", 0.5, 0.5, 0.5]], "relaxed_in": "r²SCAN", "starting_structure": "a measured one from the Crystallography Open Database"}, "values": {"sites": {"Yb": {"Vzz_1e21_V_per_m2": null}, "Rh": {"Vzz_1e21_V_per_m2": -3.06, "asymmetry": 0.07, "Vzz_axis": "along ⟨111⟩"}}}, "ground_state": {"method": "r²SCAN", "program": "dft", "energy_above_hull_meV_per_atom": 0, "magnetic_order": "antiferromagnetic"}, "repeats": [{"of": "a calculation of field gradients", "report": ["It gave no result. It was stopped before it finished."]}], "notes_on_the_results": {"notes": ["In 10²¹ V/m², Vzz comes out as −0.9 (asymmetry 0.89) at Yb. That isn't given as a value, since the f shell may be partly filled, and this calculation can't be relied on for which of its orbitals are filled.", "Among the atoms of Rh, Vzz lies along 4 different directions.", "By Löwdin's projections, Rh's d orbitals hold 8.28 electrons, and dxy + dx²−y² − (dxz + dyz)/2 − dz² is +0.25, with z along the axis of Vzz. These counts move charge from anions to cations, so they compare only between sites with like neighbours, and to about 0.03 electron. A positive imbalance makes Vzz more positive, but uneven p orbitals, which aren't counted, often outweigh it.", "The gradients are those of the magnetic state, whose order, uneven filling of the orbitals or slight distortion can give a site a gradient or an asymmetry that the structure's symmetry forbids. Where it makes a site's atoms differ, the largest is given. Vzz runs from −3.06 to −2.86 at Rh.", "Where the asymmetry is near 1, Vzz's sign and axis say little."]}, "run_times": {"this_property": ["r²SCAN single point with electric field gradients, 2 runs (12 atoms, spin-polarised): 65 s (490 k-points) and 2.1 min (864 k-points) on 16 vCPUs (AMD EPYC).", "r²SCAN single point (12 atoms, 490 k-points, spin-polarised): 63 s on 16 vCPUs (AMD EPYC).", "Together these used 68 vCPU-minutes."]}}